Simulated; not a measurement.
{"conductor": "Mo (bcc)", "boundary": "Σ13 (431)[-111] symmetric tilt boundary", "disorientation_deg": 27.8, "guest": "Cu", "series": ["The resistance that guests add to the Σ13 (431)[-111] symmetric tilt boundary of Mo (bcc)", "The resistance that Cu adds to conductors' grain boundaries"], "method": "Landauer transmission at zero bias between two semi-infinite perfect crystals, from plane-wave PAW DFT in our DFT code, in r²SCAN, PBEsol and LAK (the meta-GGA of Lebeda, Aschebrock and Kümmel), all on one structure. The junction's potential comes from a slab of 78 atoms, with about 15 Å or more of each crystal, k-points that span 38 Å or more, a Gaussian smearing of 0.1 eV and no search for lower electronic states. Each crystal's potential comes from a bulk run of its own. The plane waves fade out smoothly around 450 eV in r²SCAN, 360 eV in PBEsol and 570 eV in LAK. The conductance per area, G, is averaged over the electrons' energies at 300 K, with the atoms at rest, and is summed over 1,058 inequivalent k-points in r²SCAN, which the program refined. With G₁ and G₂ the perfect crystals' ballistic conductances, the specific resistance is 1/G − (1/G₁ + 1/G₂)/2, a formula that takes the arriving electrons' directions to be randomised. 1 fΩ m² is 10⁻¹⁵ Ω m². Those sizes and methods are of the cell with 3.95 guests per nm². The clean boundary has the same cutoffs, in its own repeat.", "structure_found_by": "The clean boundary is flat, ordered and at 0 K. 2,399 trials on interatomic potentials, ranked by the learned potential PET-MAD, proposed its forms. r²SCAN relaxed the best in a periodic bicrystal, whose boundaries are about 13 Å apart, and this is the lowest that ended soundly, or the simplest that ties with it. It was then set between two perfect crystals at r²SCAN's lattice, which were held at the offset of that bicrystal's grains, and r²SCAN relaxed the 19 Å between them again, in a slab with about 7 Å or more of each. At 0.99 guests per nm², a learned potential proposed the guest's sites, r²SCAN relaxed 6 of them, and the lowest sound one was taken. Each denser cell starts from that site in a smaller repeat, with no new search, so it needn't be the lowest form at its coverage, and whether it would form wasn't calculated. Every cell was relaxed as a bicrystal with guests at one of its two boundaries, whose grains could part and slide, and then between perfect crystals as the clean one was. The guests are an ordered array, and not a random one. The dilute guest had no moment over 0.1 μB, so no cell has spin.", "tests": "On 15 ordered grain boundaries in 11 conductors, 25 Å of each crystal in the slab changed the resistance by at most 0.5%. Relaxing a region about 10 Å thicker around each of those boundaries changed its resistance by at most 2%. As a second code, SIESTA with TBtrans repeated 200 of our smaller ordered boundaries in PBEsol, on the same structures and by the same formula. Of those, 95 had a guest, and 183 were drawn at random. It gave no result on 2 more. Our DFT code's whole resistance differed from SIESTA's by a median 1.3%, and by at most 20%. In seven null tests, in which the guest was the host's own atom in a shaken supercell, the resistance came within 1.5% of the clean boundary's, and our margin for a real change is twice that. Without the refined run, what the guests add in the main method moved by a median 0.2% of the clean boundary's resistance, and by at most 3%, in 51 cells of 19 cases. A null test at copper's coherent twin was then 3.6% off, so without that run the margin is 7% at a boundary that reflects under a tenth.", "lab_check": "We found no usable measurement of what a known amount of an impurity adds to a boundary's resistance. On elemental metals' clean boundaries this method missed its lab check, as in earlier studies, since real polycrystals resisted up to several times as much.", "the_dilute_site": {"about": "In r²SCAN, PBEsol and RPBE, on r²SCAN's structures, scaled to each method's lattice, at a fixed length and at 0 K. A negative energy favours the boundary over the guest's lowest site in the bulk. In 20 tests, twice the area moved such an energy by about 0.04 eV on average (3 to 6% of the mean size), and by 0.2 eV at most. The lab check above isn't of these energies.", "sort": "in place of Mo", "distance_from_the_boundary's_plane_A": 0.66, "segregation_energy_eV": {"r²SCAN": -0.73, "PBEsol": -0.68, "RPBE": -0.6}}, "by_coverage": [{"guests_per_nm2": 0.99, "guests'_spacing_along_their_rows_and_between_those_A": [10.3, 9.8], "doubts": ["Some of these results are doubtful; see the notes after them."], "results": {"r²SCAN": {"specific_resistance_fOhm_m2": 0.867, "conductance_per_fOhm_m2": 0.5845, "perfect_crystal's_ballistic_conductance_per_fOhm_m2": 1.18, "percent_of_channels_reflected": 50.7, "program's_estimate_of_the_k_sum's_error_in_the_conductance_percent": 0.8}, "PBEsol": {"specific_resistance_fOhm_m2": 0.83, "conductance_per_fOhm_m2": 0.6082, "perfect_crystal's_ballistic_conductance_per_fOhm_m2": 1.23, "percent_of_channels_reflected": 50.5, "program's_estimate_of_the_k_sum's_error_in_the_conductance_percent": 0.8}, "LAK": {"specific_resistance_fOhm_m2": 0.917, "conductance_per_fOhm_m2": 0.5574, "perfect_crystal's_ballistic_conductance_per_fOhm_m2": 1.14, "percent_of_channels_reflected": 51.1, "program's_estimate_of_the_k_sum's_error_in_the_conductance_percent": 0.8}}, "clean_boundary's_specific_resistance_fOhm_m2": {"r²SCAN": 0.811, "PBEsol": 0.771, "LAK": 0.863}, "added_resistance_fOhm_m2": {"r²SCAN": 0.056, "PBEsol": 0.059, "LAK": 0.055}, "added_as_percent_of_the_clean": {"r²SCAN": 7, "PBEsol": 8, "LAK": 6}, "agreement": "All 3 methods with a value have it raise the resistance, by 6% to 8%.", "in_r²SCAN": {"guest's_neighbours_within_1.25_times_its_shortest_bonds_A": {"Mo": [2.47, 2.52, 2.62, 2.67, 2.73, 2.73, 2.85, 2.89, 2.9, 3.05]}, "widening_over_the_clean_boundary_A": -0.05, "grains'_slide_from_the_start_A": 0.06, "largest_change_in_a_distance_under_3.5_A_from_the_start_A": 0.04, "guest's_Bader_charge_e": -0.59}, "notes_on_the_results": {"doubts": ["In r²SCAN and PBEsol and LAK this cell or the clean one lacks the second, refined self-consistent run, so their difference is less sure.", "In the transmission's longer slab r²SCAN leaves a force of 0.12 eV/Å on a relaxed atom."]}}, {"guests_per_nm2": 3.95, "guests'_spacing_along_their_rows_and_between_those_A": [2.7, 9.3], "doubts": ["Some of these results are doubtful; see the notes after them."], "results": {"r²SCAN": {"specific_resistance_fOhm_m2": 0.863, "conductance_per_fOhm_m2": 0.5851, "perfect_crystal's_ballistic_conductance_per_fOhm_m2": 1.18, "percent_of_channels_reflected": 50.5, "program's_estimate_of_the_k_sum's_error_in_the_conductance_percent": 0.8}, "PBEsol": {"specific_resistance_fOhm_m2": 0.832, "conductance_per_fOhm_m2": 0.6065, "perfect_crystal's_ballistic_conductance_per_fOhm_m2": 1.22, "percent_of_channels_reflected": 50.5, "program's_estimate_of_the_k_sum's_error_in_the_conductance_percent": 0.7}, "LAK": {"specific_resistance_fOhm_m2": 0.907, "conductance_per_fOhm_m2": 0.5599, "perfect_crystal's_ballistic_conductance_per_fOhm_m2": 1.14, "percent_of_channels_reflected": 50.8, "program's_estimate_of_the_k_sum's_error_in_the_conductance_percent": 0.7}}, "clean_boundary's_specific_resistance_fOhm_m2": {"r²SCAN": 0.811, "PBEsol": 0.771, "LAK": 0.863}, "added_resistance_fOhm_m2": {"r²SCAN": 0.053, "PBEsol": 0.061, "LAK": 0.044}, "added_as_percent_of_the_clean": {"r²SCAN": 7, "PBEsol": 8, "LAK": 5}, "agreement": "All 3 methods with a value have it raise the resistance, by 5% to 8%.", "in_r²SCAN": {"guest's_neighbours_within_1.25_times_its_shortest_bonds_A": {"Mo": [2.42, 2.47, 2.61, 2.62, 2.77, 2.79, 2.85, 3.04], "Cu": [2.73, 2.73]}, "widening_over_the_clean_boundary_A": -0.18, "grains'_slide_from_the_start_A": 0.12, "largest_change_in_a_distance_under_3.5_A_from_the_start_A": 0.14, "guest's_Bader_charge_e": -0.55}, "notes_on_the_results": {"doubts": ["In r²SCAN and PBEsol and LAK this cell or the clean one lacks the second, refined self-consistent run, so their difference is less sure.", "In the transmission's longer slab r²SCAN leaves a force of 0.12 eV/Å on a relaxed atom."]}}], "the_boundary": {"about": "In r²SCAN, for the clean boundary in the periodic bicrystal. A bond joins atoms within 3.8 Å. An atom is disturbed if its neighbours lie, as a root mean square, over a tenth of the shortest bond from their places in either grain.", "lattice_constants_A": [3.151, 3.151, 3.151], "energy_J_m2": 1.931, "excess_volume_A3_per_A2": 0.25, "repeat's_area_A2": 25.3, "the_boundary's_plane_is": "a glide plane", "disturbed_atoms_per_nm2": 31.6, "net_bonds_missing_per_nm2": 7.9, "shortest_distances_A": {"bicrystal": {"Mo–Mo": 2.49}, "bulk": {"Mo–Mo": 2.73}}}, "structure_at_3.95_guests_per_nm2": {"guest's_place_among_the_atoms_between_counted_from_0": 14, "repeat_in_the_plane_A": [[2.7287, 0.0, 0.0], [0.9096, 9.2756, 0.0]], "lower_crystal": {"fills_the_heights_below_A": 3.215, "vectors_A": [[2.7287, 0.0, 0.0], [0.9096, 9.2756, 0.0], [-0.9096, 2.4973, 0.6179]], "atoms_A": [["Mo", 1.579, 8.203, 6.613]]}, "atoms_between_A": [["Mo", 1.585, 4.988, 3.522], ["Mo", 3.39, 7.486, 4.142], ["Mo", 1.568, 0.704, 4.757], ["Mo", 0.665, 3.194, 5.379], ["Mo", 2.482, 5.697, 5.985], ["Mo", 1.565, 8.209, 6.62], ["Mo", 2.485, 1.42, 7.242], ["Mo", 1.581, 3.913, 7.836], ["Mo", 0.661, 6.418, 8.429], ["Mo", 2.469, 8.934, 9.124], ["Mo", 0.652, 2.116, 9.706], ["Mo", 2.512, 4.644, 10.278], ["Mo", 1.521, 7.055, 10.826], ["Mo", 2.497, 0.361, 11.685], ["Cu", 1.852, 2.889, 11.886], ["Mo", 2.286, 7.527, 13.119], ["Mo", 3.155, 4.99, 13.182], ["Mo", 1.103, 2.348, 14.125], ["Mo", 3.047, 9.234, 14.787], ["Mo", 1.256, 6.635, 15.383], ["Mo", 2.09, 4.19, 15.858], ["Mo", 0.292, 1.713, 16.58], ["Mo", 2.131, 8.471, 17.21], ["Mo", 3.044, 5.954, 17.801], ["Mo", 1.194, 3.48, 18.389], ["Mo", 2.117, 0.978, 19.047], ["Mo", 1.207, 7.745, 19.658], ["Mo", 2.121, 5.249, 20.271], ["Mo", 0.292, 2.764, 20.882], ["Mo", 1.222, 0.266, 21.507]], "upper_crystal": {"fills_the_heights_above_A": 21.814, "vectors_A": [[-2.7287, 0.0, 0.0], [-0.9096, -9.2756, 0.0], [0.9096, -2.4973, 0.6179]], "atoms_A": [["Mo", 2.124, 0.981, 19.033]]}}, "run_times": ["r²SCAN relaxation between two leads, in our DFT code (52 atoms): 11 s on one H200.", "r²SCAN relaxation of a bicrystal and its third vector, in our DFT code (160 atoms): 20 s on one H100.", "r²SCAN relaxation of a bicrystal and its third vector, in our DFT code (160 atoms): 113 s on 32 vCPUs (Intel Xeon).", "r²SCAN relaxation between two leads, in our DFT code, 2 runs (52 to 208 atoms): 15 to 38 s each on one H100.", "r²SCAN transmission in our DFT code, 2 runs (78 to 312 atoms): 92 to 608 s each on one H100.", "PBEsol transmission in our DFT code, 3 runs (78 to 312 atoms): 68 to 498 s each on one H100.", "LAK transmission in our DFT code, 2 runs (78 to 312 atoms): 107 to 842 s each on one H100.", "r²SCAN transmission in our DFT code (78 atoms): 1,476 s on 32 vCPUs (AMD EPYC 9755).", "LAK transmission in our DFT code (78 atoms): 1,971 s on 32 vCPUs (AMD EPYC 9755).", "r²SCAN relaxation of a bicrystal and its third vector, in our DFT code, 2 runs (40 atoms): 51 to 117 s each on 16 vCPUs (AMD EPYC 9755, Intel Xeon)."]}